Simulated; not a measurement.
{"material": "amorphous SiO₂/largely crystalline HfO₂ with an oxide layer of 75% Zr and 25% Pr", "family": "dipole layers between amorphous silica and largely crystalline hafnia", "design": {"dopant": "Pr", "codopant": "Zr", "share": 75}, "added_cations_1e14_per_cm2": {"Pr": 1.81, "Zr": 5.44}, "method": "Learned potentials made this structure. NEP89 quenched the two films, and PET-MAD relaxed them, and then, with every mass set to 25 u, melted the middle of the stack at 5000 K, held it at 3200 K for 4.5 ps, cooled it to 1400 K in 9 ps and then to 100 K, and relaxed it. r²SCAN in our DFT code at 500 eV (PAW, Γ point, dipole correction) then relaxed it for up to 12 steps, towards 0.12 eV/Å. Atoms tagged 0 stayed where the potentials put them, and those tagged 2 moved as one body. The undoped stacks' and crystalline oxides' values were calculated beforehand in our DFT code, with the same PAW files. A threshold shift is the vacuum step of a blank, which is the same stack with a layer of HfO₂, less this stack's. The learned potential is poor for open 4f shells, so it melted La in place of Pr, and only the DFT relaxation tells the two apart. There Pr is trivalent, with its 4f electrons held in the core, so their levels are left out of the gap.", "check_against_measurements": "This method missed its check: for six elements, differences between mean shifts were 0.32 V off, where 0.25 was allowed and predicting no change gives 0.44. That supports a large change's direction, and not its size. The other quantities are unchecked. No measured shift was compared for Pr. No measured shift was compared for Zr.", "limits": "There is no silicon channel, gate metal or fixed charge, and the layer was put at the interface by hand. The potentials have no explicit long-range electrostatics. PET-MAD's energies favour large dipoles more than r²SCAN's do, so it probably exaggerates differences between layers. The slab's free faces can set its gap. The melt's height is fixed by an assumed volume for each oxide, which the added thickness mostly repeats.", "note": "This is one small glass. Its step scatters from glass to glass by 0.6 to 1.2 V, depending on the layer, so only the mean of many is a prediction. A state's shares are as our DFT code divides it among the atoms, and another division would give other shares.", "caution": "Some of these results are doubtful; see the notes after them.", "zero_of_the_shifts": "The blank only adds HfO₂ to HfO₂, which should shift nothing, yet its vacuum step lies 0.26 ± 0.05 V from that of the stack with no layer, for an unknown cause. So the zero of these shifts is unsure by about that much, and those from the blank were mostly more negative than the measured ones.", "threshold_shift_of_all_cells_V": {"mean": -0.261, "standard_error": 0.068, "cells": 128, "mean_from_the_stack_with_no_layer": 0.004}, "r2SCAN": {"vacuum_step_hafnia_less_silica_eV": -0.641, "slab_gap_eV": 4.149, "highest_filled_state_shares": {"O": 0.95, "Si": 0.0, "Hf": 0.05, "Pr": 0.0, "Zr": 0.0}, "lowest_empty_state_shares": {"O": 0.39, "Si": 0.01, "Hf": 0.13, "Pr": 0.04, "Zr": 0.44}, "threshold_shift_V": -1.181, "largest_force_left_eV_per_angstrom": 0.094, "dopants": {"Pr": {"effective_coordination_number": 4.52, "oxygen_bond_angstrom": 2.35, "share_of_its_oxygens_on_Si": 0.22, "share_of_its_oxygens_on_Hf": 0.56}, "Zr": {"effective_coordination_number": 5.09, "oxygen_bond_angstrom": 2.069, "share_of_its_oxygens_on_Si": 0.48, "share_of_its_oxygens_on_Hf": 0.55}}, "Si_O_Si_bridges": 41, "oxygens_on_one_Si": 14, "O_O_bonds": 0}, "structure_from_the_learned_potentials": {"cell_angstrom": [10.5, 10.5, 29.0], "elements": "O O Si O O O O O O Si Si Si Si O O Si O Si O O O Si Si O O Si O O Si O O O O Si O Si Si O O Si O O O O O O O O Si O O O Si O O O O Si Si Si Si O Si Si O O O O O Si O O Hf O O Hf O Hf Hf O O O Hf Hf O O Hf O Hf O Hf O O O Hf O Hf O O O O O Hf O O O O O O O O O O O O O O O O Hf O O Hf Hf O O O Hf O O Hf Hf O O O Hf O O Hf Hf O Hf Hf Hf O O Pr O O Zr O O O O Zr O O Zr O Zr O O O Pr Zr Zr O", "tags": "11001001010010001110111011101010100111100110100101100101011000010011101021212121212121112222221211111221222211121111211111121122221122221221212211111111111111111111111", "positions_angstrom": [[4.826, 10.387, 15.213], [4.333, 8.525, 9.81], [0.344, 5.976, 6.12], [9.718, 9.804, 5.308], [3.94, 4.386, 10.136], [4.152, 6.838, 7.806], [7.251, 0.693, 5.192], [9.322, 4.395, 10.731], [0.529, 8.757, 7.427], [6.675, 1.238, 10.679], [0.458, 9.596, 8.799], [3.5, 6.407, 6.379], [8.641, 8.735, 14.015], [6.832, 5.11, 6.67], [0.654, 3.058, 7.851], [5.507, 4.121, 6.538], [6.857, 10.466, 9.668], [9.606, 8.492, 11.3], [7.808, 5.616, 9.056], [6.113, 8.684, 7.812], [2.607, 0.644, 16.419], [4.345, 3.05, 9.327], [8.28, 5.636, 10.623], [4.323, 5.068, 5.923], [0.537, 8.404, 12.086], [1.61, 9.431, 12.811], [2.147, 4.409, 12.057], [5.189, 3.599, 8.046], [1.244, 2.057, 8.944], [5.562, 2.706, 5.666], [7.094, 5.463, 11.737], [8.28, 10.356, 7.396], [8.125, 2.046, 10.578], [6.818, 10.139, 8.079], [4.544, 0.043, 5.276], [4.217, 0.867, 16.358], [3.325, 5.258, 11.355], [6.36, 0.82, 12.217], [9.755, 9.322, 9.886], [5.759, 1.071, 5.829], [3.595, 9.379, 7.427], [2.759, 6.701, 10.833], [2.874, 2.23, 9.093], [9.48, 6.137, 7.049], [4.15, 2.353, 15.676], [8.721, 3.647, 7.4], [3.735, 7.748, 5.417], [1.765, 8.996, 9.629], [0.486, 8.895, 5.793], [0.503, 2.375, 10.394], [9.057, 7.02, 10.92], [1.92, 6.02, 6.597], [4.563, 8.34, 8.231], [9.872, 2.569, 12.558], [1.916, 9.595, 5.348], [9.012, 7.151, 14.074], [0.292, 7.362, 5.223], [2.906, 8.305, 10.565], [6.015, 4.977, 12.876], [8.717, 0.44, 5.924], [3.476, 9.358, 5.798], [0.119, 4.393, 5.641], [10.071, 3.192, 6.635], [9.475, 2.82, 11.031], [9.642, 1.796, 5.923], [0.574, 0.648, 8.423], [2.984, 9.093, 11.988], [1.192, 0.472, 12.791], [5.394, 2.125, 10.152], [8.234, 5.179, 7.537], [9.654, 9.659, 14.936], [5.866, 0.78, 7.426], [6.596, 5.959, 22.281], [6.586, 5.78, 20.104], [4.847, 7.073, 21.99], [4.93, 5.317, 16.13], [6.595, 4.586, 23.753], [4.952, 4.411, 19.534], [1.349, 3.296, 23.381], [3.019, 5.803, 20.159], [3.098, 4.587, 23.752], [8.6, 8.199, 18.597], [8.348, 8.546, 23.377], [2.114, 2.777, 16.151], [1.35, 9.801, 21.794], [0.943, 7.884, 19.416], [8.419, 4.239, 19.635], [10.144, 3.076, 19.862], [3.096, 5.959, 22.278], [3.097, 9.836, 23.753], [10.097, 0.713, 22.277], [10.097, 4.589, 23.754], [3.097, 2.146, 23.808], [6.597, 7.396, 23.806], [1.546, 9.753, 19.746], [1.349, 4.55, 21.797], [2.764, 7.005, 18.509], [1.28, 2.885, 17.962], [8.624, 3.057, 17.808], [6.563, 0.582, 20.135], [4.658, 6.142, 18.155], [8.345, 4.551, 21.798], [8.348, 3.295, 23.381], [10.114, 6.56, 16.377], [10.097, 2.148, 23.805], [3.096, 7.395, 23.803], [4.847, 1.824, 21.99], [10.097, 7.398, 23.805], [8.264, 0.595, 18.1], [1.803, 8.067, 16.864], [5.612, 3.925, 17.445], [8.346, 9.8, 21.793], [1.78, 8.912, 14.355], [10.071, 0.323, 20.132], [1.191, 3.1, 14.462], [3.137, 0.485, 20.155], [8.347, 7.075, 21.989], [9.999, 5.65, 20.121], [8.285, 5.673, 18.13], [6.723, 7.15, 18.584], [6.634, 3.212, 19.614], [8.81, 4.187, 15.058], [10.102, 1.656, 18.316], [6.597, 0.71, 22.28], [0.678, 10.303, 18.036], [2.991, 4.701, 16.003], [10.096, 9.839, 23.747], [1.348, 8.546, 23.377], [4.847, 9.797, 21.796], [1.349, 1.827, 21.99], [8.165, 9.862, 19.701], [1.512, 4.154, 19.66], [4.848, 4.548, 21.795], [6.598, 2.146, 23.806], [6.598, 9.837, 23.752], [4.848, 8.543, 23.379], [6.81, 1.843, 15.619], [8.347, 1.826, 21.989], [3.097, 0.71, 22.281], [10.091, 6.758, 18.401], [1.347, 7.076, 21.988], [4.924, 9.981, 19.539], [10.096, 5.961, 22.281], [4.848, 3.295, 23.379], [3.324, 3.341, 19.548], [6.23, 5.484, 14.427], [9.032, 2.019, 14.667], [6.089, 3.375, 13.055], [7.14, 8.88, 14.611], [5.325, 1.689, 13.717], [4.098, 7.122, 15.501], [4.536, 5.517, 12.435], [6.469, 8.592, 19.971], [1.337, 5.556, 18.175], [8.362, 5.932, 15.556], [4.964, 0.873, 17.808], [8.653, 9.2, 12.425], [5.548, 8.486, 15.729], [0.153, 1.409, 16.21], [0.92, 9.893, 16.052], [3.546, 1.952, 12.976], [5.554, 8.823, 17.681], [6.616, 6.762, 16.502], [1.657, 6.574, 15.118], [6.804, 2.165, 17.618], [1.642, 2.505, 12.628], [3.352, 8.666, 19.383]]}, "structure_after_r2SCAN": {"cell_angstrom": [10.5, 10.5, 29.0], "elements": "O O Si O O O O O O Si Si Si Si O O Si O Si O O O Si Si O O Si O O Si O O O O Si O Si Si O O Si O O O O O O O O Si O O O Si O O O O Si Si Si Si O Si Si O O O O O Si O O Hf O O Hf O Hf Hf O O O Hf Hf O O Hf O Hf O Hf O O O Hf O Hf O O O O O Hf O O O O O O O O O O O O O O O O Hf O O Hf Hf O O O Hf O O Hf Hf O O O Hf O O Hf Hf O Hf Hf Hf O O Pr O O Zr O O O O Zr O O Zr O Zr O O O Pr Zr Zr O", "tags": "11001001010010001110111011101010100111100110100101100101011000010011101021212121212121112222221211111221222211121111211111121122221122221221212211111111111111111111111", "positions_angstrom": [[4.552, 10.603, 14.959], [4.337, 8.542, 9.806], [0.344, 5.976, 6.12], [9.718, 9.804, 5.308], [3.888, 4.378, 10.059], [4.152, 6.838, 7.806], [7.251, 0.693, 5.192], [9.234, 4.43, 10.72], [0.529, 8.757, 7.427], [6.659, 1.254, 10.61], [0.458, 9.596, 8.799], [3.5, 6.407, 6.379], [8.36, 8.943, 13.816], [6.832, 5.11, 6.67], [0.654, 3.058, 7.851], [5.507, 4.121, 6.538], [6.836, 10.436, 9.666], [9.52, 8.53, 11.219], [7.771, 5.65, 9.016], [6.113, 8.684, 7.812], [2.358, 0.866, 16.19], [4.316, 3.032, 9.296], [8.219, 5.686, 10.581], [4.323, 5.068, 5.923], [0.437, 8.419, 12.027], [1.525, 9.488, 12.662], [1.993, 4.482, 11.874], [5.189, 3.599, 8.046], [1.233, 2.05, 8.927], [5.562, 2.706, 5.666], [6.973, 5.594, 11.618], [8.28, 10.356, 7.396], [8.06, 2.095, 10.363], [6.818, 10.139, 8.079], [4.544, 0.043, 5.276], [3.962, 1.094, 16.094], [3.216, 5.278, 11.22], [6.408, 0.906, 12.17], [9.714, 9.325, 9.803], [5.759, 1.071, 5.829], [3.595, 9.379, 7.427], [2.673, 6.708, 10.658], [2.855, 2.204, 9.07], [9.48, 6.137, 7.049], [3.912, 2.573, 15.41], [8.721, 3.647, 7.4], [3.735, 7.748, 5.417], [1.764, 9.054, 9.625], [0.486, 8.895, 5.793], [0.436, 2.434, 10.323], [9.022, 7.046, 10.862], [1.92, 6.02, 6.597], [4.563, 8.34, 8.231], [9.713, 2.484, 12.428], [1.916, 9.595, 5.348], [8.616, 7.35, 13.921], [0.292, 7.362, 5.223], [2.894, 8.306, 10.514], [5.897, 5.05, 12.718], [8.717, 0.44, 5.924], [3.476, 9.358, 5.798], [0.119, 4.393, 5.641], [10.071, 3.192, 6.635], [9.378, 2.84, 10.92], [9.642, 1.796, 5.923], [0.574, 0.648, 8.423], [2.934, 9.028, 11.965], [1.153, 0.52, 12.492], [5.342, 2.084, 10.102], [8.234, 5.179, 7.537], [9.409, 9.852, 14.713], [5.866, 0.78, 7.426], [6.361, 6.275, 21.953], [6.374, 6.08, 19.768], [4.612, 7.389, 21.662], [4.683, 5.519, 15.868], [6.36, 4.902, 23.425], [4.71, 4.699, 19.24], [1.114, 3.612, 23.053], [2.802, 6.076, 19.854], [2.863, 4.903, 23.424], [8.371, 8.472, 18.275], [8.112, 8.862, 23.049], [1.896, 2.997, 15.909], [1.115, 10.117, 21.466], [0.719, 8.159, 19.154], [8.192, 4.544, 19.317], [9.897, 3.384, 19.574], [2.861, 6.275, 21.951], [2.862, 10.152, 23.425], [9.862, 1.029, 21.949], [9.862, 4.905, 23.426], [2.862, 2.462, 23.48], [6.362, 7.712, 23.478], [1.322, 10.024, 19.445], [1.114, 4.866, 21.469], [2.556, 7.285, 18.222], [1.035, 3.14, 17.702], [8.357, 3.315, 17.533], [6.335, 0.885, 19.765], [4.421, 6.38, 17.845], [8.11, 4.867, 21.47], [8.112, 3.611, 23.053], [9.934, 6.764, 16.068], [9.862, 2.464, 23.477], [2.861, 7.711, 23.476], [4.612, 2.14, 21.663], [9.862, 7.714, 23.477], [8.041, 0.835, 17.764], [1.528, 8.299, 16.661], [5.367, 4.14, 17.181], [8.11, 10.116, 21.465], [1.623, 9.088, 14.23], [9.827, 0.633, 19.822], [1.043, 3.238, 14.203], [2.901, 0.776, 19.823], [8.111, 7.391, 21.662], [9.746, 5.968, 19.79], [8.079, 5.948, 17.752], [6.501, 7.439, 18.257], [6.408, 3.507, 19.349], [8.71, 4.392, 14.741], [9.858, 1.937, 18.034], [6.362, 1.026, 21.953], [0.403, 10.545, 17.762], [2.743, 4.916, 15.731], [9.861, 10.155, 23.419], [1.113, 8.862, 23.049], [4.612, 10.113, 21.468], [1.114, 2.143, 21.662], [7.938, 10.135, 19.374], [1.279, 4.437, 19.355], [4.613, 4.864, 21.467], [6.363, 2.462, 23.479], [6.363, 10.153, 23.424], [4.612, 8.859, 23.052], [6.536, 2.04, 15.406], [8.112, 2.142, 21.662], [2.862, 1.026, 21.953], [9.904, 7.068, 18.077], [1.112, 7.392, 21.661], [4.675, 10.249, 19.232], [9.861, 6.277, 21.953], [4.613, 3.611, 23.051], [3.094, 3.623, 19.238], [6.062, 5.537, 14.271], [8.73, 2.187, 14.484], [6.022, 3.455, 12.814], [6.855, 9.241, 14.327], [5.21, 1.804, 13.54], [3.846, 7.304, 15.186], [4.404, 5.57, 12.305], [6.248, 8.885, 19.642], [1.129, 5.829, 17.881], [8.145, 6.054, 15.392], [4.714, 1.114, 17.535], [8.524, 9.328, 12.217], [5.279, 8.698, 15.425], [-0.093, 1.649, 15.956], [0.66, 10.114, 15.814], [3.453, 2.062, 12.725], [5.244, 9.056, 17.377], [6.36, 7.031, 16.192], [1.438, 6.758, 14.872], [6.542, 2.378, 17.454], [1.532, 2.563, 12.435], [3.12, 8.93, 19.135]]}, "notes_on_the_results": {"known_limit": "Where our DFT code holds a lanthanide's 4f shell in the core, it uses pslibrary's PAW files with an added f projector. That projector was set by agreement with VASP, so a repeat in VASP isn't wholly independent. "}, "run_times": ["melt and quench of 2 cells with the learned potential PET-MAD, 64 runs (167 atoms): 2,138 to 7,939 s each on 4 vCPUs (AMD EPYC, Intel Xeon).", "r²SCAN relaxation in our DFT code, 128 runs (167 atoms): 136 to 1,283 s each on 16 vCPUs (AMD EPYC, Intel Xeon).", "HSE06 single point in our DFT code, 4 runs (167 atoms): 531 to 1,352 s each on 16 vCPUs (AMD EPYC, Intel Xeon)."]}